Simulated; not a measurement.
{"formula": "Ba3ZnIn", "space_group": "P2_1/c", "property": "orbital make-up of the electronic states", "method": {"name": "r²SCAN, with Löwdin's projections of the states", "program": "our DFT code", "known_error": "In our tests on 61 crystals, our DFT code and VASP agreed within 0.05 eV on a centre and 1 point on a share nine times in ten, but another choice of orbitals often changes a share by 10 to 60% of itself, and typically moves a centre by 0.1 eV, or by 0.3 for an early metal's d and 0.7 for a metal's p."}, "notes": ["Our DFT code projects the states on free atoms' orbitals, made orthogonal by Löwdin's method, and our own script averages over energy, so counts and shares are approximate.", "A shell's centre is the mean energy of the middle 80% of its filled states, over all its element's atoms, and its marks are the means around their 10% and 90% points. Its count includes its share of the bonds, so a formally empty shell has one too.", "In our tests against measurement (in arXiv:1505.05245 and arXiv:2007.11150), r²SCAN put the d states of Zn and Cd 1.6 to 3.2 eV too high.", "Energies are from the Fermi level, and states are counted down to −17 eV. A shell may have gaps between its marks, so its centre is a mean and needn't be a level. Weight in a distant band can pull a mark far out, and the centre too.", "Densities of states are of both spins, and are converged to about 5%, except beside narrow peaks and in dips. Those at the Fermi level are averaged over about 0.1 eV, so beside a steep edge they take in its tail.", "The rest of the states lies in shells that aren't named, such as most elements' outer s, or in no orbital, as between the atoms. Most metals' empty p shells aren't projected on, so their neighbours' counts and shares take in part of that weight.", "The empty d shell of Ba is projected on for the shares, and not for the counts.", "The d shell of Ba is wide enough to take in part of the neighbours' states, so its weight at the Fermi level can be too high.", "These states are calculated without spin–orbit coupling, which would split Ba 5p and In 5p.", "The remaining notes are on the crystal's structure and ground state.", "r²SCAN can give a metal moments that are too large, or that the real one lacks, and can choose the wrong order."], "caution": "The crystal's structure or ground state is in some doubt; see the notes after the results.", "structure": {"cell": {"a": 10.836, "b": 6.915, "c": 13.487, "beta": 118.19}, "sites": [["Ba", "4e", 0.0436, 0.1118, 0.162], ["Ba", "4e", 0.3239, 0.6643, 0.1639], ["Ba", "4e", 0.3669, 0.2068, 0.9668], ["Zn", "4e", 0.2692, 0.6878, 0.8882], ["In", "4e", 0.0489, 0.1065, 0.4292]], "relaxed_in": "r²SCAN", "starting_structure": "a calculated one from the Alexandria database"}, "values": {"filled_shells": {"Ba 5p": {"electrons_per_atom": 6.0, "centre_eV": -14.47, "lower_mark_eV": -14.8, "upper_mark_eV": -14.2}, "Zn 3d": {"electrons_per_atom": 10.0, "centre_eV": -7.28, "lower_mark_eV": -7.3, "upper_mark_eV": -7.2}, "In 5s": {"electrons_per_atom": 1.6, "centre_eV": -5.04, "lower_mark_eV": -6.2, "upper_mark_eV": -2.8}, "In 5p": {"electrons_per_atom": 3.2, "centre_eV": -1.15, "lower_mark_eV": -5.3, "upper_mark_eV": -0.3}}, "states_at_the_fermi_level_per_eV_per_atom": 0.64, "mean_states_per_eV_per_atom_in_ranges_from_the_fermi_level": {"−1.5 to 0 eV": 0.82, "−0.3 to 0 eV": 0.73, "0 to 0.3 eV": 0.8, "0 to 1.5 eV": 1.17}, "shares_at_the_fermi_level_percent": {"Ba 5d": 60, "In 5p": 20, "In 5s": 1, "the rest": 19}, "states_at_the_fermi_level_per_eV_per_atom_of_its_element": {"Ba 5d": 0.65, "Zn 3d": 0.003, "In 5s": 0.019, "In 5p": 0.64}}, "ground_state": {"method": "r²SCAN", "program": "our DFT code", "energy_above_hull_meV_per_atom": 91, "magnetic_order": "ferromagnetic", "kind_of_order_is_decided_in_this_method": false}, "notes_on_the_results": {"notes": ["Within 1.5 eV of the Fermi level the density of states, per eV and atom and averaged over about 0.1 eV, is highest (1.55) at +1.00 eV. Within 1.5 eV of the Fermi level it is lowest (0.52) at the lower end of that range.", "The remaining notes are on the crystal's structure and ground state.", "Another structure of this formula, one from Alexandria in space group Cmcm, lies 59 meV per atom below the crystal.", "The magnetic order is undecided, since a rougher run with opposed spins, which are slight within the atomic spheres, ended near or below parallel spins and wasn't followed up."]}, "run_times": {"this_property": ["Our DFT code, r²SCAN single point with density of states, 4 runs (20 atoms, 60 k-points, 420-point k-mesh for the density of states, spin-polarised): 10 to 24 min each on 16 vCPUs (Intel Xeon), summing to 73 min.", "Of these, the runs added for the analysis of the shells (methods run: r²SCAN) used 6.5 vCPU-hours.", "Of these, the runs added for the analysis of the Fermi level (methods run: r²SCAN) used 13 vCPU-hours.", "A calculation may also rest on runs that weren't added for it."]}}